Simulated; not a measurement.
{"series": "Guests put into the same voids of amorphous Ta₇₅Si₂₅, in which only the guest changes", "guest": "Sb", "host": "amorphous Ta₇₅Si₂₅", "what": "One extra Sb atom, put in turn into each cell's roomiest void and the roomiest that lies 4.5 Å or more from that, and the lowest way that was found out of the place in which it comes to rest. That can be the site of a host atom, which it has pushed away. These are single hops, often uphill or with neighbours moving too, and not a path across the film.", "method": "Plane-wave PAW DFT in our DFT code, in neutral cells at the host's own lattice, with a Gaussian smearing of 0.1 eV and no vibrational terms. r²SCAN relaxed the atoms to about 0.025 eV/Å, and ran climbing-image elastic bands to 0.06, at the one k-point (¼, ¼, ¼) and without the program's default test that a top has only one unstable direction. Its energies are single points with a search for lower electronic states, on a shifted 2×2×2 mesh, with a smooth cutoff centred on 510 eV, and are extrapolated to no smearing. PBEsol and RPBE have the same structures, scaled to the host's volume in that functional, with no relaxation or search of their own, so a very low barrier can come out negative. They start from r²SCAN's state, or for a foreign guest from V to Ni afresh, with a moment on it.", "search": "The learned potential PET-MAD-S 1.6 let the guest fall, up to six times, to any lower state that it found within 2 Å or behind a barrier under 0.3 eV. It then pulled it in up to 16 directions until it rested in a well 2 Å or more away, and relaxed up to six of those paths. r²SCAN ran up to four of the lowest. From r²SCAN's start, another learned potential then made bands to up to 32 points around the guest, and r²SCAN ran up to three of the lowest. Where r²SCAN met a lower start, both searches proposed again from there, for up to six rounds in all. r²SCAN's lowest band from the last start that moves the guest 1.8 Å or more is given, with any that ends in a well preferred. In 1 of the voids a like guest's result pointed to a much lower path or site, so its path, or its whole structure with this guest in its place, was tried too, with more rounds from any lower start. ", "definitions": "The solution energy is the cell's with the guest, less the host's and that of an atom of the guest's element. Where the host relaxed to a lower state once the guest was taken out, that state is the reference (host_settled_by_eV). The barrier is the path's top over its start, and the top over the element is the sum of those two. Any settling of the glass along the path counts in its top and end. Where the guest's resting place includes the chief moves of a still lower state, which the same cell reached once a guest was taken out in another run, that one is the reference (host_settled_in_another_run_by_eV). An element's reference is its crystal, relaxed in each functional: rhombohedral Sb. A rate is (kT/h) exp(−barrier/kT), with that prefactor assumed, for a guest that is already at the start. It ignores the hop back, and so is no rate of diffusion. Neighbours lie within 0.45 Å of the sum of the two covalent radii. Charges and volumes are Bader's, and are null where the program warned of unstable basins at or beside the guest, and for Be, whose charges proved erratic. Moments are Hirshfeld's, and in a host that is otherwise no magnet a small one on the cell alone may be an artefact. atoms_near lists those within 3.6 Å of the guest, by their x, y and z from it in Å. band is at the one k-point, and gives each image's distance of the guest from its start in Å, and its energy in eV. Of the other bands, an unfinished one was usually stopped as too high, so its top is no saddle, and one to no well ends under 0.05 eV below its top. band's_warnings are the program's own codes. estimated_change_at_a_relaxed_volume_eV comes from the pressures and the bulk modulus, and isn't included in any value.", "lab_check": "This missed its check. It rests on three loose measurements of Cu's activation energy, with a mark of 25% on average. The last probably includes the energy of solution, and our mean top over the element is 58% under it. We found no value that we could use for amorphous Ta–N, Ta–Si–N, Ti–Si–N, W–N or a carbide. In 32 scored cases in metallic glasses the same barrier was on average 53% off, and too low in all. So these single hops' barriers and rates shouldn't be taken for those of long-range diffusion. No solution energy was checked.", "known_errors": "Sites differ, so in nitrides and carbides a case's mean solution energy has a standard error of about 0.24 eV (34% of its typical size), and its mean barrier one of 0.23 eV (18%). In other hosts those are 0.16 eV (26%) and 0.18 eV (16%). A missed path leaves a barrier too high, and a missed site leaves a solution energy too high and usually its barrier too low. A settling of the glass that no run exposed counts as binding, and leaves a solution energy too low. The later rounds of the search lowered the first round's top by over 0.1 eV in 161 of 791 voids. In 5% of hops the motion across the top is chiefly the host's, so the barrier of the guest's own step may differ. In 15 cases, a search twice as hard from another seed moved 90 solution energies by a mean of 0.24 eV (31% of their mean size): 22 down and 14 up by over 0.1 eV, and at worst by 2.0. It moved 88 barriers by a mean of 0.29 eV (22% of their mean size): 22 down and 24 up by over 0.1 eV, and at worst by 2.5. It moved those 15 cases' mean barriers by a mean of 0.16 eV (12% of their mean size). Going from the one k-point to the mesh moved 1309 barriers of voids and vacancies by a mean of 0.05 eV (5% of their mean size), and a 3×3×3 mesh then moved 16 voids' barriers by a mean of 0.02 eV (1% of their mean size). VASP's r²SCAN, on the same structures, differed from 23 barriers by a mean of 0.005 eV (0.5% of their mean size). The test of a top's order left 13 voids' barriers unchanged, 12 of them in metallic glasses. Three more, in trial cells of nitrides, gave no comparison, as the repeat found a lower start. No larger cell was tried.", "the_host": {"cells": "3 periodic cells with no surface, chosen from four or five for a low energy and no strong Bragg peak, though so small a cell can be partly ordered or demixed. Learned potentials quenched them from the melt (NEP89, under 1 GPa, at about 4 and 60 K/ps). The learned PET-MAD-S 1.6 annealed each briefly and kept whichever of 770 or more local disturbances, swaps of unlike atoms among them, lowered it, and r²SCAN relaxed it to about zero stress. Such a glass can still settle further, and a deposited film can be more porous, less pure or crystalline.", "atoms_in_a_cell": {"Si": 25, "Ta": 75}, "in_r²SCAN_without_spin": {"density_g_cm3": 13.92, "one_cell's_rough_bulk_modulus_GPa": 210, "states_at_the_Fermi_level_per_eV_and_atom": 0.59, "mean_Bader_charges_e": {"Si": -1.31, "Ta": 0.44}}}, "over_the_voids": {"solution_energy_eV": {"count": 6, "mean": {"r²SCAN": 1.81, "PBEsol": 1.62, "RPBE": 1.83}, "r²SCAN's_range": [0.94, 2.87], "r²SCAN's_standard_error": 0.27, "methods'_agreement_beyond_0.05_eV": {"on_each_member's_sign": {"agree": 6, "disagree": 0}, "on_each_pair's_order": {"agree": 14, "disagree": 0, "too_close_to_tell": 1}}}, "barrier_eV": {"count": 6, "mean": {"PBEsol": 1.74, "RPBE": 1.63}, "r²SCAN's_range": [0.27], "r²SCAN's_standard_error": 0.51, "methods'_agreement_beyond_0.05_eV": {"on_each_member's_sign": {"agree": 6, "disagree": 0}, "on_each_pair's_order": {"agree": 14, "disagree": 0, "too_close_to_tell": 1}}}, "top_over_the_element_eV": {"count": 6, "mean": {"r²SCAN": 3.61, "PBEsol": 3.35, "RPBE": 3.46}, "r²SCAN's_range": [2.15, 4.52], "r²SCAN's_standard_error": 0.36, "methods'_agreement_beyond_0.05_eV": {"on_each_member's_sign": {"agree": 6, "disagree": 0}, "on_each_pair's_order": {"agree": 14, "disagree": 0, "too_close_to_tell": 1}}}}, "voids": [{"cell": 1, "solution_energy_eV": {"r²SCAN": 2.12, "PBEsol": 1.87, "RPBE": 2.08}, "end_over_start_eV": {"PBEsol": 0.54, "RPBE": 0.51}, "log10_of_the_hop's_rate_per_s": {"100 °C": {"r²SCAN": -2.8, "PBEsol": -2.1, "RPBE": -1.4, "spread": 1.4}, "400 °C": {"r²SCAN": 4.4, "PBEsol": 4.8, "RPBE": 5.3, "spread": 0.9}}, "in_r²SCAN": {"start's_distance_from_the_void_Å": 2.8, "at_the_start": {"neighbours": {"Si": {"count": 1, "shortest_Å": 2.76, "mean_Å": 2.76}, "Ta": {"count": 9, "shortest_Å": 2.62, "mean_Å": 2.89}}, "charge_e": -0.89, "volume_Å³": 21.8, "moment_μB": 0.0}, "host_atoms_displaced_over_1_Å_at_the_start": {"Ta": 1}, "rise_in_the_cell's_pressure_on_insertion_GPa": 2.99, "estimated_change_at_a_relaxed_volume_eV": {"solution_energy": -0.23, "barrier": -0.05}, "at_the_top": {"neighbours": {"Si": {"count": 1, "shortest_Å": 2.91, "mean_Å": 2.91}, "Ta": {"count": 9, "shortest_Å": 2.63, "mean_Å": 2.94}}, "charge_e": -0.9, "volume_Å³": 22.5, "moment_μB": 0.0}, "moving_most_across_the_top": "the guest", "at_the_end": {"neighbours": {"Ta": {"count": 8, "shortest_Å": 2.52, "mean_Å": 2.81}}, "charge_e": -1.04, "volume_Å³": 22.2, "moment_μB": 0.0}, "jump_Å": 3.45, "neighbours_left_behind": 7, "other_atoms_that_moved_over_1_Å": ["Ta 1.7", "Ta 1.1"], "band": [[0.0, 0.0], [0.5, 0.13], [1.2, 0.81], [1.6, 0.45], [1.6, 0.41], [1.6, 0.69], [1.9, 0.18], [2.2, 0.5], [2.7], [3.2, 0.64], [3.5, 0.41]], "other_bands'_tops_eV": ["1.21", "1.21", "1.21", "1.37 (unfinished)", "2.17 (unfinished)"], "moved_with_spin": false, "rise_in_the_cell's_pressure_from_start_to_top_GPa": 0.29}}, {"cell": 1, "solution_energy_eV": {"r²SCAN": 2.87, "PBEsol": 2.59, "RPBE": 2.77}, "end_over_start_eV": {"RPBE": -0.09}, "log10_of_the_hop's_rate_per_s": {"100 °C": {"r²SCAN": -4.0, "PBEsol": -2.8, "RPBE": -1.4, "spread": 2.6}, "400 °C": {"r²SCAN": 3.8, "PBEsol": 4.4, "RPBE": 5.2, "spread": 1.4}}, "in_r²SCAN": {"start's_distance_from_the_void_Å": 0.8, "at_the_start": {"neighbours": {"Si": {"count": 2, "shortest_Å": 2.92, "mean_Å": 2.93}, "Ta": {"count": 7, "shortest_Å": 2.62, "mean_Å": 2.83}}, "charge_e": -0.69, "volume_Å³": 21.2, "moment_μB": 0.0, "atoms_near": "Ta 0.34 -0.48 -2.55; Ta -0.30 0.22 2.64; Ta 1.28 2.38 0.42; Ta -1.62 -2.19 -0.65; Ta 1.08 -2.19 1.56; Si 1.30 -2.44 -0.96; Si 2.30 0.36 1.80; Ta -1.47 2.61 -0.40; Si -2.66 -0.75 1.33; Ta 2.93 -0.32 -0.92; Si -1.86 0.96 -2.36"}, "host_atoms_displaced_over_1_Å_at_the_start": {"Si": 2, "Ta": 1}, "rise_in_the_cell's_pressure_on_insertion_GPa": 2.94, "estimated_change_at_a_relaxed_volume_eV": {"solution_energy": -0.22, "barrier": -0.07}, "at_the_top": {"neighbours": {"Si": {"count": 2, "shortest_Å": 2.52, "mean_Å": 2.67}, "Ta": {"count": 6, "shortest_Å": 2.6, "mean_Å": 2.73}}, "charge_e": -0.74, "volume_Å³": 20.7, "moment_μB": 0.0, "atoms_near": "Si -1.72 -0.78 -1.68; Ta 2.23 0.73 1.12; Ta -2.48 -0.48 0.81; Ta 0.87 1.63 -1.91; Ta 0.35 -2.72 -0.16; Ta -0.39 0.28 2.73; Si -0.03 2.47 1.36; Ta 1.92 -0.97 -2.01; Si 2.72 -1.88 0.46; Ta 1.30 -2.15 2.50"}, "moving_most_across_the_top": "the guest", "at_the_end": {"neighbours": {"Si": {"count": 2, "shortest_Å": 2.75, "mean_Å": 2.82}, "Ta": {"count": 9, "shortest_Å": 2.66, "mean_Å": 2.88}}, "charge_e": -0.79, "volume_Å³": 20.4, "moment_μB": 0.0}, "jump_Å": 3.97, "neighbours_left_behind": 6, "other_atoms_that_moved_over_1_Å": ["Si 1.9", "Ta 1.4", "Ta 1.2", "Ta 1.1", "Si 1.0"], "band": [[0.0, 0.0], [0.1, 0.04], [0.6, 0.26], [1.0, 0.28], [0.9, 0.46], [1.4, 0.72], [1.9, 0.13], [2.2, 0.47], [3.1, 1.24], [3.8, 0.4], [4.0, -0.13]], "other_bands'_tops_eV": ["3.27 (unfinished)", "3.61 (unfinished)"], "moved_with_spin": false, "rise_in_the_cell's_pressure_from_start_to_top_GPa": 0.46}}, {"cell": 2, "took_the_site_of_a_host_atom": "Si", "doubts": ["Some of these results are doubtful; see the notes after them."], "solution_energy_eV": {"r²SCAN": 1.3, "PBEsol": 0.95, "RPBE": 1.34}, "barrier_eV": {"r²SCAN": 3.02, "PBEsol": 3.08, "RPBE": 2.84}, "top_over_the_element_eV": {"r²SCAN": 4.32, "PBEsol": 4.03, "RPBE": 4.18}, "end_over_start_eV": {"r²SCAN": 2.16, "PBEsol": 2.58, "RPBE": 2.0}, "log10_of_the_hop's_rate_per_s": {"100 °C": {"r²SCAN": -27.9, "PBEsol": -28.8, "RPBE": -25.4, "spread": 3.4}, "400 °C": {"r²SCAN": -9.5, "PBEsol": -9.9, "RPBE": -8.1, "spread": 1.8}}, "host_settled_in_another_run_by_eV": {"r²SCAN": 0.15}, "in_r²SCAN": {"start's_distance_from_the_void_Å": 2.0, "at_the_start": {"neighbours": {"Ta": {"count": 9, "shortest_Å": 2.77, "mean_Å": 2.91}}, "charge_e": -1.02, "volume_Å³": 23.2, "moment_μB": 0.0, "atoms_near": "Ta 0.36 -2.72 0.40; Ta -0.13 1.28 -2.48; Ta -1.52 -1.41 -1.92; Ta 0.82 -0.20 2.70; Ta -2.28 1.69 -0.32; Ta 2.73 0.83 0.31; Ta 0.43 2.90 0.02; Si -0.72 1.87 2.20; Ta 2.34 -0.72 -1.95; Ta -2.32 -1.89 0.98; Si 2.58 -1.72 1.52"}, "host_atoms_displaced_over_1_Å_at_the_start": {"Si": 2, "Ta": 2}, "rise_in_the_cell's_pressure_on_insertion_GPa": 2.45, "estimated_change_at_a_relaxed_volume_eV": {"solution_energy": -0.16, "barrier": -0.17}, "at_the_top": {"neighbours": {"Ta": {"count": 9, "shortest_Å": 2.8, "mean_Å": 2.91}}, "charge_e": -1.02, "volume_Å³": 24.4, "moment_μB": 0.0}, "moving_most_across_the_top": "Si, 3.9 Å from the guest", "at_the_end": {"neighbours": {"Ta": {"count": 10, "shortest_Å": 2.75, "mean_Å": 3.0}}, "charge_e": -0.84, "volume_Å³": 24.0, "moment_μB": 0.0}, "jump_Å": 2.59, "neighbours_left_behind": 5, "other_atoms_that_moved_over_1_Å": ["Si 3.1", "Si 1.3", "Si 1.1"], "band": [[0.0, 0.0], [0.0, 0.16], [0.1, 1.3], [0.2, 2.99], [0.2, 2.44], [0.3, 2.58], [0.3, 2.13], [0.4, 1.75], [0.3, 1.94], [1.4, 2.49], [2.6, 2.35]], "band's_warnings": ["neb_end_point"], "other_bands'_tops_eV": ["3.14", "3.77 (unfinished)", "4.81 (unfinished)", "5.07 (unfinished)"], "moved_with_spin": false, "rise_in_the_cell's_pressure_from_start_to_top_GPa": 1.1}, "notes_on_the_results": {"doubts": ["The motion across the top is chiefly that of other atoms, so the barrier of the hopping atom's own step may differ."]}}, {"cell": 2, "took_the_site_of_a_host_atom": "Si", "solution_energy_eV": {"r²SCAN": 0.94, "PBEsol": 0.94, "RPBE": 1.09}, "barrier_eV": {"PBEsol": 3.25, "RPBE": 3.16}, "top_over_the_element_eV": {"r²SCAN": 4.52, "PBEsol": 4.19, "RPBE": 4.25}, "end_over_start_eV": {"PBEsol": 2.78, "RPBE": 2.66}, "log10_of_the_hop's_rate_per_s": {"100 °C": {"r²SCAN": -35.4, "PBEsol": -30.9, "RPBE": -29.8, "spread": 5.6}, "400 °C": {"r²SCAN": -13.6, "PBEsol": -11.2, "RPBE": -10.5, "spread": 3.1}}, "in_r²SCAN": {"start's_distance_from_the_void_Å": 1.7, "at_the_start": {"neighbours": {"Ta": {"count": 9, "shortest_Å": 2.68, "mean_Å": 2.84}}, "charge_e": -1.07, "volume_Å³": 22.4, "moment_μB": 0.0}, "host_atoms_displaced_over_1_Å_at_the_start": {"Si": 3}, "rise_in_the_cell's_pressure_on_insertion_GPa": 2.74, "estimated_change_at_a_relaxed_volume_eV": {"solution_energy": -0.2, "barrier": -0.07}, "at_the_top": {"neighbours": {"Si": {"count": 1, "shortest_Å": 2.85, "mean_Å": 2.85}, "Ta": {"count": 8, "shortest_Å": 2.64, "mean_Å": 2.87}}, "charge_e": -0.8, "volume_Å³": 21.8, "moment_μB": 0.0}, "moving_most_across_the_top": "the guest", "at_the_end": {"neighbours": {"Ta": {"count": 9, "shortest_Å": 2.77, "mean_Å": 2.92}}, "charge_e": -0.91, "volume_Å³": 22.9, "moment_μB": 0.0}, "jump_Å": 2.86, "neighbours_left_behind": 5, "other_atoms_that_moved_over_1_Å": ["Ta 2.2", "Ta 1.4", "Ta 1.3", "Si 1.0"], "band": [[0.0, 0.0], [0.2, 0.3], [0.6, 1.07], [1.1, 2.1], [1.5, 3.02], [1.9, 3.36], [2.4, 3.12], [2.5, 3.21], [2.8, 3.08], [2.8, 2.91], [2.9, 2.69]], "other_bands'_tops_eV": ["3.36", "3.52", "4.05 (unfinished)", "4.06 (unfinished)", "4.10 (unfinished)", "4.34 (unfinished)", "4.78 (unfinished)"], "proposed_paths_that_gave_no_band": 1, "moved_with_spin": false, "rise_in_the_cell's_pressure_from_start_to_top_GPa": 0.44}}, {"cell": 3, "solution_energy_eV": {"r²SCAN": 1.88, "PBEsol": 1.79, "RPBE": 2.02}, "barrier_eV": {"r²SCAN": 0.27, "PBEsol": 0.23, "RPBE": 0.24}, "top_over_the_element_eV": {"r²SCAN": 2.15, "PBEsol": 2.03, "RPBE": 2.26}, "end_over_start_eV": {"r²SCAN": -1.39, "PBEsol": -1.47, "RPBE": -1.3}, "log10_of_the_hop's_rate_per_s": {"100 °C": {"r²SCAN": 9.2, "PBEsol": 9.8, "RPBE": 9.6, "spread": 0.6}, "400 °C": {"r²SCAN": 11.1, "PBEsol": 11.4, "RPBE": 11.3, "spread": 0.3}}, "in_r²SCAN": {"start's_distance_from_the_void_Å": 0.8, "at_the_start": {"neighbours": {"Ta": {"count": 8, "shortest_Å": 2.59, "mean_Å": 2.72}}, "charge_e": -1.22, "volume_Å³": 21.8, "moment_μB": 0.0, "atoms_near": "Ta 1.30 -2.21 0.30; Ta 1.04 2.32 0.66; Ta -2.33 -1.26 0.09; Ta -1.29 1.70 -1.57; Ta 1.03 -0.10 2.54; Ta -0.44 -1.14 -2.49; Ta -1.73 1.34 1.78; Ta 2.09 0.29 -2.00; Si 3.04 0.31 0.53; Si -2.77 -0.29 -2.25"}, "host_atoms_displaced_over_1_Å_at_the_start": {"Ta": 1}, "rise_in_the_cell's_pressure_on_insertion_GPa": 2.9, "estimated_change_at_a_relaxed_volume_eV": {"solution_energy": -0.22, "barrier": -0.04}, "at_the_top": {"neighbours": {"Ta": {"count": 7, "shortest_Å": 2.55, "mean_Å": 2.79}}, "charge_e": -0.97, "volume_Å³": 23.8, "moment_μB": 0.0}, "moving_most_across_the_top": "the guest", "at_the_end": {"neighbours": {"Ta": {"count": 9, "shortest_Å": 2.66, "mean_Å": 2.87}}, "charge_e": -1.03, "volume_Å³": 23.0, "moment_μB": 0.0}, "jump_Å": 2.26, "neighbours_left_behind": 3, "other_atoms_that_moved_over_1_Å": ["Ta 1.0"], "band": [[0.0, 0.0], [0.1, 0.37], [0.3, 0.33], [0.9], [1.4, 0.09], [1.9, -0.58], [2.2, -1.09], [2.3, -1.26]], "other_bands'_tops_eV": ["0.43", "0.97 (unfinished)", "1.54 (unfinished)"], "moved_with_spin": false, "rise_in_the_cell's_pressure_from_start_to_top_GPa": 0.28}}, {"cell": 3, "took_the_site_of_a_host_atom": "Ta", "solution_energy_eV": {"r²SCAN": 1.73, "PBEsol": 1.56, "RPBE": 1.7}, "barrier_eV": {"r²SCAN": 1.52, "PBEsol": 1.59, "RPBE": 1.4}, "top_over_the_element_eV": {"r²SCAN": 3.25, "PBEsol": 3.15, "RPBE": 3.1}, "end_over_start_eV": {"r²SCAN": 1.46, "PBEsol": 1.54, "RPBE": 1.35}, "log10_of_the_hop's_rate_per_s": {"100 °C": {"r²SCAN": -7.6, "PBEsol": -8.6, "RPBE": -6.0, "spread": 2.6}, "400 °C": {"r²SCAN": 1.8, "PBEsol": 1.3, "RPBE": 2.7, "spread": 1.4}}, "in_r²SCAN": {"start's_distance_from_the_void_Å": 1.5, "at_the_start": {"neighbours": {"Si": {"count": 1, "shortest_Å": 2.92, "mean_Å": 2.92}, "Ta": {"count": 7, "shortest_Å": 2.65, "mean_Å": 2.87}}, "charge_e": -0.79, "volume_Å³": 23.2, "moment_μB": 0.0, "atoms_near": "Ta 1.80 1.19 1.54; Ta -1.94 -1.57 -1.07; Ta 0.73 2.66 -0.52; Ta -2.60 1.15 0.53; Si -2.13 -1.29 1.53; Ta 0.95 -0.04 -2.77; Ta -1.70 0.99 -2.27; Si 0.30 -2.85 -0.96; Ta 2.14 -1.90 1.08; Si 2.90 1.36 -1.03; Ta -0.76 2.69 2.22"}, "host_atoms_displaced_over_1_Å_at_the_start": {"Si": 4, "Ta": 5}, "rise_in_the_cell's_pressure_on_insertion_GPa": 3.34, "estimated_change_at_a_relaxed_volume_eV": {"solution_energy": -0.29, "barrier": -0.07}, "at_the_top": {"neighbours": {"Si": {"count": 1, "shortest_Å": 2.83, "mean_Å": 2.83}, "Ta": {"count": 8, "shortest_Å": 2.55, "mean_Å": 2.86}}, "charge_e": -0.86, "volume_Å³": 22.1, "moment_μB": 0.0}, "moving_most_across_the_top": "Ta, 2.8 Å from the guest", "at_the_end": {"neighbours": {"Si": {"count": 1, "shortest_Å": 2.84, "mean_Å": 2.84}, "Ta": {"count": 8, "shortest_Å": 2.58, "mean_Å": 2.85}}, "charge_e": -0.9, "volume_Å³": 22.4, "moment_μB": 0.0}, "jump_Å": 2.75, "neighbours_left_behind": 4, "other_atoms_that_moved_over_1_Å": ["Ta 1.9", "Ta 1.5", "Ta 1.1"], "band": [[0.0, 0.0], [0.4, 0.25], [0.8, 0.62], [1.2, 0.97], [1.4, 1.1], [1.5, 0.79], [1.6, 0.88], [2.2, 1.3], [2.6, 1.46], [2.8, 1.33]], "other_bands'_tops_eV": ["1.69", "1.69", "4.18 (unfinished)"], "moved_with_spin": false, "rise_in_the_cell's_pressure_from_start_to_top_GPa": 0.4}}], "run_times": ["a search for paths on the learned potential PET-MAD-S 1.6 (101 atoms): 2,574 s on 16 vCPUs (AMD EPYC).", "r²SCAN relaxations and elastic bands in our DFT code, for a guest in a void, 23 runs (101 atoms): 20 to 169 s each on one H100.", "searches for saddles and their ends with a learned potential, and not DFT, 10 runs (101 atoms): 22 to 94 s each on one shared H100.", "a search for paths on the learned potential PET-MAD-S 1.6, 4 runs (101 atoms): 1,114 to 2,258 s each on 4 vCPUs (AMD EPYC).", "searches for lower electronic states, and single points in r²SCAN, PBEsol and RPBE, in our DFT code, 7 runs (100 to 101 atoms): 52 to 150 s each on one H100.", "r²SCAN relaxation of an element's crystal in our DFT code (2 atoms): 18 s on 8 vCPUs (AMD EPYC).", "PBEsol relaxation of an element's crystal in our DFT code (2 atoms): 12 s on 8 vCPUs (AMD EPYC).", "RPBE relaxation of an element's crystal in our DFT code (2 atoms): 16 s on 8 vCPUs (AMD EPYC).", "searches for lower electronic states, and single points in r²SCAN, PBEsol and RPBE, in our DFT code, 2 runs (100 atoms): 44 to 47 s each on one H200."]}